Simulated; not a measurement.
{"material": "amorphous SiO₂/largely crystalline HfO₂ with an oxide layer of 50% Ge and 50% In", "family": "dipole layers between amorphous silica and largely crystalline hafnia", "design": {"dopant": "In", "codopant": "Ge", "share": 50}, "added_cations_1e14_per_cm2": {"Ge": 3.63, "In": 3.63}, "method": "Learned potentials made this structure. NEP89 quenched the two films, and PET-MAD relaxed them, and then, with every mass set to 25 u, melted the middle of the stack at 5000 K, held it at 3200 K for 4.5 ps, cooled it to 1400 K in 9 ps and then to 100 K, and relaxed it. r²SCAN at 500 eV (PAW, Γ point, dipole correction) then relaxed it for up to 12 steps, towards 0.12 eV/Å. Atoms tagged 0 stayed where the potentials put them, and those tagged 2 moved as one body. The undoped stacks' and crystalline oxides' values were calculated beforehand in the DFT code, with the same PAW files. A threshold shift is the vacuum step of a blank, which is the same stack with a layer of HfO₂, less this stack's.", "check_against_measurements": "This method missed its check: for six elements, differences between mean shifts were 0.32 V off, where 0.25 was allowed and predicting no change gives 0.44. That supports a large change's direction, and not its size. The other quantities are unchecked. No measured shift was compared for Ge. No measured shift was compared for In.", "limits": "There is no silicon channel, gate metal or fixed charge, and the layer was put at the interface by hand. The potentials have no explicit long-range electrostatics. PET-MAD's energies favour large dipoles more than r²SCAN's do, so it probably exaggerates differences between layers. The slab's free faces can set its gap. The melt's height is fixed by an assumed volume for each oxide, which the added thickness mostly repeats.", "note": "This is one small glass. Its step scatters from glass to glass by 0.6 to 1.2 V, depending on the layer, so only the mean of many is a prediction. A state's shares are as the DFT code divides it among the atoms, and another division would give other shares.", "zero_of_the_shifts": "The blank only adds HfO₂ to HfO₂, which should shift nothing, yet its vacuum step lies 0.26 ± 0.05 V from that of the stack with no layer, for an unknown cause. So the zero of these shifts is unsure by about that much, and those from the blank were mostly more negative than the measured ones. This layer's mean shift is negative from the blank and positive from the stack with no layer, so the calculation doesn't show which way it moves a threshold.", "threshold_shift_of_all_cells_V": {"mean": -0.031, "standard_error": 0.067, "cells": 126, "mean_from_the_stack_with_no_layer": 0.234}, "r2SCAN": {"vacuum_step_hafnia_less_silica_eV": -1.841, "slab_gap_eV": 3.514, "highest_filled_state_shares": {"O": 0.95, "Si": 0.0, "Hf": 0.04, "Ge": 0.0, "In": 0.0}, "lowest_empty_state_shares": {"O": 0.57, "Si": 0.01, "Hf": 0.12, "Ge": 0.08, "In": 0.22}, "threshold_shift_V": 0.696, "largest_force_left_eV_per_angstrom": 0.064, "dopants": {"Ge": {"effective_coordination_number": 3.95, "oxygen_bond_angstrom": 1.755, "share_of_its_oxygens_on_Si": 0.07, "share_of_its_oxygens_on_Hf": 0.8}, "In": {"effective_coordination_number": 4.94, "oxygen_bond_angstrom": 2.14, "share_of_its_oxygens_on_Si": 0.17, "share_of_its_oxygens_on_Hf": 0.83}}, "Si_O_Si_bridges": 44, "oxygens_on_one_Si": 8, "O_O_bonds": 0}, "structure_from_the_learned_potentials": {"cell_angstrom": [10.5, 10.5, 29.0], "elements": "O O O O O O O O O Si O O Si Si O Si Si Si O O O O O O O Si O O O O O Si O O O O O O O O O O Si Si Si O Si O O O Si O O O Si Si O O Si Si Si O Si O Si Si O O Si O Si Si O Hf O O Hf Hf Hf O O Hf Hf O O O O Hf O O O O Hf Hf Hf Hf Hf O O O O Hf Hf O O O Hf O Hf O O O Hf Hf O O Hf O O Hf O Hf O O O Hf Hf O O O O O O Hf O O O O O O O O O O O O O Ge Ge O Ge In In O In O Ge O O In O O O O O O", "tags": "0110111011010100010100100010011100100001110011011111110100010000010011112111221212211112112211111122211222221222112122222212122111112212221211111111111111111111111111", "positions_angstrom": [[2.528, 2.356, 7.722], [2.809, 8.121, 10.805], [9.272, 0.842, 10.302], [9.384, 2.866, 5.449], [2.664, 2.716, 12.045], [0.671, 4.58, 11.516], [9.104, 9.806, 13.481], [5.701, 1.542, 8.107], [4.34, 2.044, 10.158], [1.567, 8.011, 9.82], [9.777, 0.232, 5.719], [0.55, 6.92, 10.443], [1.121, 2.605, 8.496], [7.625, 2.064, 14.045], [4.651, 5.591, 5.179], [5.046, 5.304, 8.334], [5.757, 1.38, 6.494], [9.784, 9.874, 9.77], [10.267, 6.33, 7.535], [7.157, 3.61, 14.194], [6.161, 8.542, 7.837], [0.676, 4.146, 8.339], [4.532, 8.474, 12.665], [8.3, 8.687, 6.167], [2.06, 7.514, 8.32], [2.782, 2.344, 6.103], [3.389, 0.098, 11.567], [6.246, 7.569, 5.394], [6.214, 5.723, 7.302], [9.128, 8.891, 10.91], [0.866, 9.486, 9.793], [10.144, 5.712, 10.985], [2.756, 3.814, 5.415], [6.211, 10.37, 6.02], [7.035, 2.199, 10.191], [10.495, 1.789, 7.655], [9.468, 9.701, 8.173], [2.093, 6.323, 6.01], [4.251, 1.66, 5.881], [5.121, 9.078, 10.141], [1.083, 2.332, 10.105], [7.115, 7.247, 10.109], [6.706, 8.83, 6.34], [8.045, 3.649, 6.036], [3.981, 9.106, 11.306], [6.47, 1.091, 14.71], [3.29, 5.213, 5.998], [6.188, 5.873, 12.239], [8.122, 2.057, 12.514], [4.791, 6.644, 9.195], [3.834, 1.659, 11.615], [5.596, 4.065, 9.174], [7.2, 10.393, 11.62], [8.92, 6.148, 11.957], [1.117, 7.121, 7.049], [7.916, 1.266, 11.133], [1.428, 1.684, 5.455], [7.371, 4.934, 5.207], [9.78, 4.975, 8.301], [1.124, 3.015, 11.608], [6.162, 5.963, 5.696], [6.855, 2.518, 6.059], [9.676, 9.382, 6.603], [8.59, 4.231, 7.476], [10.389, 1.69, 6.023], [5.833, 7.895, 9.3], [3.717, 4.89, 7.528], [0.492, 8.458, 6.357], [7.415, 6.707, 11.629], [9.232, 5.137, 9.774], [5.676, 2.478, 9.401], [8.25, 9.304, 12.251], [3.608, 9.029, 23.821], [1.889, 6.668, 19.738], [0.175, 0.19, 20.126], [3.876, 5.66, 14.054], [1.859, 2.629, 23.39], [1.86, 7.878, 23.388], [9.03, 6.773, 19.699], [7.111, 6.588, 23.757], [3.498, 5.128, 20.084], [3.608, 5.214, 22.29], [5.359, 7.877, 23.389], [4.998, 9.906, 17.722], [2.387, 3.376, 15.083], [0.084, 5.447, 20.186], [1.45, 3.077, 19.02], [0.113, 10.464, 22.29], [7.284, 5.784, 20.124], [3.818, 2.178, 18.929], [0.107, 3.779, 23.814], [5.358, 9.344, 22.001], [1.95, 1.154, 19.607], [8.865, 10.398, 19.249], [5.396, 6.195, 19.612], [0.378, 2.374, 14.89], [5.24, 0.654, 19.286], [7.507, 4.321, 16.901], [0.11, 6.59, 23.757], [3.611, 1.339, 23.763], [1.86, 4.093, 21.999], [5.29, 6.979, 13.662], [3.322, 4.02, 18.406], [8.862, 9.348, 21.997], [1.862, 1.366, 21.809], [8.863, 6.619, 21.803], [8.859, 2.627, 23.383], [0.11, 9.031, 23.814], [10.305, 4.096, 18.3], [7.106, 3.777, 23.81], [5.356, 1.365, 21.803], [7.11, 1.338, 23.754], [5.644, 10.111, 15.825], [0.633, 7.114, 16.864], [5.359, 6.616, 21.805], [9.216, 0.319, 17.459], [5.358, 2.628, 23.384], [8.859, 4.096, 21.996], [8.865, 1.368, 21.801], [0.109, 5.213, 22.288], [1.862, 6.615, 21.805], [7.11, 10.461, 22.288], [0.556, 7.8, 18.9], [3.609, 3.78, 23.816], [1.562, 5.455, 18.114], [7.108, 5.213, 22.288], [3.609, 10.462, 22.294], [5.493, 4.321, 18.786], [4.89, 8.328, 15.31], [6.059, 7.06, 17.963], [8.43, 8.481, 19.031], [6.411, 1.804, 18.075], [1.862, 9.342, 21.997], [8.861, 7.88, 23.385], [7.012, 0.098, 20.117], [3.609, 6.588, 23.76], [0.11, 1.338, 23.76], [5.357, 4.094, 21.994], [3.522, 10.491, 20.199], [7.11, 9.029, 23.814], [7.331, 9.18, 16.029], [8.586, 3.337, 19.068], [7.329, 8.01, 12.669], [1.889, 0.425, 17.81], [1.309, 5.991, 15.373], [0.338, 2.488, 12.922], [8.956, 1.742, 14.941], [7.005, 3.398, 18.307], [6.437, 4.425, 15.533], [4.986, 3.541, 15.943], [2.807, 5.127, 15.31], [9.201, 10.061, 15.518], [4.176, 2.322, 14.521], [3.676, 7.467, 19.178], [4.163, 7.738, 17.163], [9.374, 6.012, 17.801], [2.192, 10.313, 16.252], [4.941, 1.911, 12.744], [3.677, 5.532, 16.841], [7.742, 7.243, 16.678], [10.494, 3.489, 16.482], [9.646, 7.985, 16.002], [0.872, 0.435, 15.261], [6.571, 6.156, 15.208], [3.65, 0.463, 15.469], [2.181, 8.538, 16.47]]}, "structure_after_r2SCAN": {"cell_angstrom": [10.5, 10.5, 29.0], "elements": "O O O O O O O O O Si O O Si Si O Si Si Si O O O O O O O Si O O O O O Si O O O O O O O O O O Si Si Si O Si O O O Si O O O Si Si O O Si Si Si O Si O Si Si O O Si O Si Si O Hf O O Hf Hf Hf O O Hf Hf O O O O Hf O O O O Hf Hf Hf Hf Hf O O O O Hf Hf O O O Hf O Hf O O O Hf Hf O O Hf O O Hf O Hf O O O Hf Hf O O O O O O Hf O O O O O O O O O O O O O Ge Ge O Ge In In O In O Ge O O In O O O O O O", "tags": "0110111011010100010100100010011100100001110011011111110100010000010011112111221212211112112211111122211222221222112122222212122111112212221211111111111111111111111111", "positions_angstrom": [[2.528, 2.356, 7.722], [2.847, 8.174, 10.794], [9.318, 0.877, 10.235], [9.384, 2.866, 5.449], [2.808, 2.785, 11.997], [0.784, 4.626, 11.474], [9.286, 9.84, 13.49], [5.701, 1.542, 8.107], [4.393, 1.975, 10.144], [1.612, 8.055, 9.804], [9.777, 0.232, 5.719], [0.596, 6.969, 10.422], [1.121, 2.605, 8.496], [7.999, 2.159, 14.026], [4.651, 5.591, 5.179], [5.046, 5.304, 8.334], [5.757, 1.38, 6.494], [9.841, 9.906, 9.742], [10.267, 6.33, 7.535], [7.549, 3.714, 14.165], [6.161, 8.542, 7.837], [0.676, 4.146, 8.339], [4.578, 8.445, 12.674], [8.3, 8.687, 6.167], [2.06, 7.514, 8.32], [2.782, 2.344, 6.103], [3.454, 0.109, 11.643], [6.246, 7.569, 5.394], [6.214, 5.723, 7.302], [9.221, 8.942, 10.916], [0.925, 9.537, 9.748], [10.231, 5.741, 10.967], [2.756, 3.814, 5.415], [6.211, 10.37, 6.02], [7.065, 2.222, 10.216], [10.495, 1.789, 7.655], [9.468, 9.701, 8.173], [2.093, 6.323, 6.01], [4.251, 1.66, 5.881], [5.185, 9.088, 10.176], [1.132, 2.345, 10.114], [7.202, 7.31, 10.088], [6.706, 8.83, 6.34], [8.045, 3.649, 6.036], [4.033, 9.12, 11.331], [6.802, 1.225, 14.675], [3.29, 5.213, 5.998], [6.346, 5.921, 12.22], [8.39, 2.12, 12.466], [4.841, 6.64, 9.223], [3.93, 1.664, 11.628], [5.584, 4.057, 9.173], [7.328, 10.467, 11.702], [9.043, 6.216, 11.958], [1.117, 7.121, 7.049], [8.012, 1.321, 11.124], [1.428, 1.684, 5.455], [7.371, 4.934, 5.207], [9.78, 4.975, 8.301], [1.262, 3.073, 11.589], [6.162, 5.963, 5.696], [6.855, 2.518, 6.059], [9.676, 9.382, 6.603], [8.59, 4.231, 7.476], [10.389, 1.69, 6.023], [5.874, 7.904, 9.308], [3.717, 4.89, 7.528], [0.492, 8.458, 6.357], [7.548, 6.769, 11.594], [9.278, 5.148, 9.792], [5.707, 2.473, 9.401], [8.397, 9.369, 12.273], [4.16, 9.083, 23.814], [2.41, 6.735, 19.731], [0.729, 0.253, 20.122], [4.239, 5.667, 14.064], [2.411, 2.682, 23.384], [2.411, 7.931, 23.382], [9.547, 6.827, 19.694], [7.662, 6.642, 23.751], [4.024, 5.198, 20.069], [4.16, 5.267, 22.284], [5.911, 7.93, 23.383], [5.48, 10.008, 17.746], [2.776, 3.428, 15.116], [0.619, 5.51, 20.19], [1.989, 3.149, 19.001], [0.664, 10.517, 22.283], [7.804, 5.852, 20.121], [4.355, 2.267, 18.98], [0.658, 3.832, 23.808], [5.91, 9.397, 21.995], [2.5, 1.224, 19.601], [9.411, 10.453, 19.26], [5.924, 6.267, 19.599], [0.758, 2.444, 14.907], [5.786, 0.754, 19.297], [7.944, 4.453, 16.84], [0.662, 6.643, 23.75], [4.162, 1.392, 23.757], [2.411, 4.146, 21.992], [5.552, 7.075, 13.654], [3.84, 4.084, 18.393], [9.413, 9.401, 21.991], [2.413, 1.42, 21.802], [9.414, 6.672, 21.796], [9.411, 2.68, 23.377], [0.662, 9.084, 23.808], [10.831, 4.167, 18.313], [7.658, 3.831, 23.804], [5.908, 1.418, 21.796], [7.662, 1.391, 23.748], [6.074, 10.224, 15.846], [1.08, 7.209, 16.882], [5.911, 6.669, 21.799], [9.733, 0.362, 17.463], [5.909, 2.681, 23.378], [9.41, 4.149, 21.989], [9.416, 1.421, 21.795], [0.66, 5.266, 22.282], [2.413, 6.668, 21.799], [7.661, 10.515, 22.282], [1.073, 7.88, 18.92], [4.161, 3.834, 23.81], [2.058, 5.54, 18.103], [7.66, 5.266, 22.282], [4.161, 10.516, 22.288], [6.012, 4.405, 18.766], [5.303, 8.457, 15.298], [6.55, 7.153, 17.949], [8.96, 8.544, 19.055], [6.924, 1.888, 18.035], [2.414, 9.395, 21.99], [9.412, 7.933, 23.379], [7.557, 0.174, 20.115], [4.161, 6.641, 23.754], [0.661, 1.392, 23.754], [5.908, 4.148, 21.988], [4.07, 10.558, 20.195], [7.661, 9.082, 23.808], [7.752, 9.279, 16.049], [9.077, 3.458, 19.029], [7.458, 8.07, 12.662], [2.392, 0.556, 17.788], [1.717, 6.07, 15.398], [0.551, 2.588, 12.962], [9.317, 1.815, 14.935], [7.512, 3.494, 18.243], [6.827, 4.534, 15.502], [5.413, 3.602, 15.962], [3.196, 5.18, 15.346], [9.614, 10.131, 15.505], [4.597, 2.407, 14.525], [4.191, 7.542, 19.184], [4.636, 7.828, 17.166], [9.888, 6.074, 17.807], [2.618, 10.396, 16.234], [5.103, 1.92, 12.688], [4.147, 5.62, 16.829], [8.18, 7.304, 16.627], [10.913, 3.553, 16.499], [10.077, 8.061, 16.01], [1.277, 0.499, 15.248], [6.928, 6.262, 15.17], [4.079, 0.545, 15.478], [2.622, 8.631, 16.494]]}, "run_times": ["melt and quench of 2 cells with the learned potential PET-MAD, 64 runs (166 atoms): 2,093 to 8,731 s each on 4 vCPUs (AMD EPYC, Intel Xeon).", "r²SCAN relaxation, 128 runs (166 atoms): 123 to 1,197 s each on 16 vCPUs (AMD EPYC, Intel Xeon).", "HSE06 single point, 4 runs (166 atoms): 577 to 977 s each on 16 vCPUs (AMD EPYC, Intel Xeon)."]}